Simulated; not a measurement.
{"formula": "Ca5AgCl12", "space_group": "C2/m", "property": "magnetic ground state among collinear orders", "method": {"name": "r²SCAN+rVV10", "program": "dft", "known_error": "On insulators without a U in our tests, it told rightly whether a magnet has a net moment or is an antiferromagnet in 124 of 135, missed measured ordered moments by 0.4 μB on average, and gave an order to 9 of 22 that really have none. Its competing phases and elements may have used any of our builds. Put on one zero, their energies agreed within 0.13 meV per atom in nine of ten, but about one magnetic run in fifty ended in another state."}, "notes": ["The moments are spins alone, and a site's is that within a sphere whose radius is about 0.4 of its atom's shortest bond.", "A label such as Cl3 counts that element's sites, in the structure's order.", "Without a U, the gap in r²SCAN+rVV10 of a compound with moments on an open d shell can be several times too narrow."], "caution": "Some of these results are doubtful; see the notes after them.", "structure": {"cell": {"a": 7.076, "b": 11.958, "c": 11.75, "beta": 103.52}, "sites": [["Ag", "2a", 0, 0, 0], ["Ca", "2d", 0, 0.5, 0.5], ["Ca", "4g", 0, 0.3376, 0], ["Ca", "4h", 0, 0.166, 0.5], ["Cl", "4i", 0.1227, 0, 0.3767], ["Cl", "4i", 0.2992, 0, 0.8683], ["Cl", "8j", 0.1985, 0.1541, 0.1165], ["Cl", "8j", 0.1195, 0.3321, 0.3751]], "relaxed_in": "r²SCAN+rVV10", "starting_structure": "a calculated one from the Alexandria database"}, "values": {"magnetic_order": "ferromagnetic", "kind_of_order_is_decided_in_this_method": false, "net_moment_μB_per_formula_unit": 1.0, "magnetisation_T": 0.024, "site_moments_μB": {"Ag": 0.4, "Cl3": 0.13}, "list_of_orders": [{"order": "spins opposed in none of the Ag–Ag pairs at 6.95 Å and all at 11.75 Å", "energy_meV_per_magnetic_atom": 0.0}, {"order": "parallel spins", "energy_meV_per_magnetic_atom": 0}, {"order": "spins opposed in half of the Ag–Ag pairs at 6.95 Å and all at 11.75 Å", "energy_meV_per_magnetic_atom": 0.1}, {"order": "spins opposed in half of the Ag–Ag pairs at 6.95 Å and none at 11.75 Å", "energy_meV_per_magnetic_atom": 0.1}, {"order": "spins opposed in all of the Ag–Ag pairs at 6.95 Å and all at 11.75 Å", "energy_meV_per_magnetic_atom": 0.3}]}, "ground_state": {"method": "r²SCAN+rVV10", "program": "dft", "energy_above_hull_meV_per_atom": 47}, "notes_on_the_results": {"notes": ["By their coarse meshes of k-points, the list's energies can be several meV off.", "The lowest orders that were compared lie within 1 meV per magnetic atom of each other, so in this method the crystal would order only below about 10 K, if at all, unless other pairs of spins couple more strongly.", "The magnetic order is undecided, since the lowest states are too close to rank with confidence. One of them has opposed spins and no net moment, and the values are for another.", "This is the lowest state found from 11 collinear starts. The list's distances and energies, per Ag, are from rougher runs with fewer k-points, on the structure relaxed from parallel spins. With the full k-points, and relaxed only where that promised a gain, the best other state lies within 0.1 meV per Ag of it. The list leaves out further states, from +0.3 up."]}}